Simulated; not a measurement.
{"formula": "PbMgOsO6", "space_group": "P312", "property": "relaxed structure and formation energy", "method": {"name": "r²SCAN", "program": "dft", "known_error": "On oxides and halides in our tests, it missed measured formation enthalpies by 0.07 eV per atom and volumes by 1% on average. Its competing phases and elements may have used any of our builds. Put on one zero, their energies agreed within 0.13 meV per atom in nine of ten, but about one magnetic run in fifty ended in another state."}, "notes": ["A learned potential took the relaxation's first steps, and DFT finished it. No distortion of lower symmetry was looked for, except any that an order of spins or orbitals brings, so the crystal may be unstable against one.", "The values with spin–orbit coupling rest on a further run, with no atom moved. All the others leave it out. In our tests on four compounds of Pb, formation energies lay 0.12 eV per atom below measured enthalpies on average without the coupling, and 0.03 below with it.", "The hull is built from a list of measured and predicted phases of these elements, in the same method. Most of those were relaxed by a learned potential and then loosely by DFT, which in a few left the potential's cell as it was.", "In our tests the cohesive energies of 22 transition metals missed by 0.4 eV per atom on average, and a compound carries its elements' errors in proportion.", "Without spin–orbit coupling, which lowers free atoms of Tl, Pb, Bi and Po, the cohesive energy is too high.", "The states at the Fermi level are averaged over about 0.1 eV.", "The formation energy is relative to fcc Pb, hcp Mg, hcp Os and O₂ molecules.", "Our list of phases has no other structure of this formula, so none was compared."], "caution": "Some of these results are doubtful; see the notes after them.", "structure": {"cell": {"a": 5.226, "c": 4.994}, "sites": [["Pb", "1a", 0, 0, 0], ["Mg", "1d", "1/3", "2/3", 0.5], ["Os", "1f", "2/3", "1/3", 0.5], ["O", "6l", 0.3937, 0.0268, 0.7131]], "relaxed_in": "r²SCAN", "before_relaxation": {"source": "a calculated one from the Alexandria database", "space_group": "P312", "cell": {"a": 5.296, "c": 5.096}, "sites": [["Pb", "1a", 0, 0, 0], ["Mg", "1d", "1/3", "2/3", 0.5], ["Os", "1f", "2/3", "1/3", 0.5], ["O", "6l", 0.3923, 0.0266, 0.7111]]}}, "values": {"formation_energy_eV_per_atom": -1.487, "energy_above_hull_meV_per_atom": 27, "cohesive_energy_eV_per_atom": 4.79, "band_gap_eV": 0.0, "states_at_fermi_level_per_eV_per_atom": 0.07, "unenhanced_sommerfeld_coefficient_mJ_per_K2_per_mol_of_atoms": 0.15, "density_g_per_cm3": 7.28, "volume_Å3_per_atom": 13.12, "magnetic_order": "none", "formation_energy_with_spin_orbit_eV_per_atom": -1.45, "band_gap_with_spin_orbit_eV": 0.0, "states_at_fermi_level_with_spin_orbit_per_eV_per_atom": 0.09, "dimensions_of_bonding": 3, "is_polar": false, "nearest_neighbours_Å": {"Os–O": 1.86, "Mg–O": 2.04, "Pb–O": 2.45}, "neighbours": {"Pb": "6 O at 2.45 Å [PbO₆ octahedron, angles 87 to 95°]", "Mg": "6 O at 2.04 Å [MgO₆ octahedron, angles 74 to 97°]", "Os": "6 O at 1.86 Å [OsO₆ octahedron, angles 83 to 97°]", "O": "1 Os at 1.86 Å, 1 Mg at 2.04 Å and 1 Pb at 2.45 Å"}, "shortest_distances_of_other_pairs_Å": {"Mg–Os": 3.02, "Pb–Mg": 3.92, "Pb–Os": 3.92}, "lowest_mixture_of_other_formulas": [{"formula": "OsO4", "space_group": "C2/c", "share_of_atoms": 0.444, "formation_energy_eV_per_atom": -1.023, "structure_is_from": "the Materials Project"}, {"formula": "Pb2MgOsO6", "space_group": "I4/m", "share_of_atoms": 0.222, "formation_energy_eV_per_atom": -1.573, "structure_is_from": "OQMD"}, {"formula": "MgO", "space_group": "Fm-3m", "share_of_atoms": 0.178, "formation_energy_eV_per_atom": -2.973, "structure_is_from": "the Materials Project"}, {"formula": "Pb3O4", "space_group": "P4_2/mbc", "share_of_atoms": 0.156, "formation_energy_eV_per_atom": -1.166, "structure_is_from": "the Materials Project"}], "energy_above_that_mixture_meV_per_atom": 27}, "notes_on_the_results": {"notes": ["Through its 6 O, Pb shares corners with 6 Mg and 6 Os. Through its 6 O, Mg shares edges with 3 Os, and corners with 6 Pb. Through its 6 O, Os shares edges with 3 Mg, and corners with 6 Pb.", "No lower state came from starting with parallel spins.", "It has no gap, as the valence and conduction bands overlap, by at least 0.35 eV.", "With spin–orbit coupling it has no gap, as the valence and conduction bands overlap by at least 0.33 eV. Without it there is none, as they overlap by at least 0.35 eV. The two overlaps come from different k-points, so a change in them needn't all be the coupling's.", "Its bands, in r²SCAN, touch or overlap only slightly, and that functional can close a real gap."]}, "run_times": {"relaxation_and_ground_state": ["The learned potential PET-MAD, first guess at the structure, which DFT may not use (9 atoms): 11 s on 4 vCPUs (Intel Xeon).", "r²SCAN single point, 5 runs (9 atoms): from 8 s (6×6×6 k-mesh, spin-polarised, light settings) to 14 s (10×10×10 k-mesh) on 4 vCPUs (Intel Xeon), summing to 60 s.", "r²SCAN relaxation (9 atoms, 392 k-points, 6 steps): 7 s on 16 vCPUs (AMD EPYC).", "r²SCAN single point with band energies, 2 runs (9 atoms, 8×8×8 k-mesh): 9 s (bands at 249 k-points) and 15 s (bands at 825 k-points) on 16 vCPUs (Intel Xeon).", "r²SCAN single point with band energies, 2 runs (9 atoms, 8×8×8 k-mesh, bands at 27 k-points): 18 to 26 s each on 4 vCPUs (Intel Xeon).", "r²SCAN single point with density of states (9 atoms, 6×6×6 k-mesh, 12×12×12 k-mesh for the density of states): 19 s on 4 vCPUs (Intel Xeon).", "r²SCAN+SOC single point with density of states (9 atoms, 6×6×6 k-mesh, 12×12×12 k-mesh for the density of states): 24 s on 16 vCPUs (Intel Xeon).", "r²SCAN+SOC single point with band energies (9 atoms, 6×6×6 k-mesh, bands at 10 k-points): 10 s on 16 vCPUs (Intel Xeon).", "Together these used 26 vCPU-minutes."]}}